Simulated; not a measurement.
{"formula": "TiO", "space_group": "P1", "property": "a calculation that gave no result", "of": {"calculation": "the spins' linear response", "settings": {"transition": "Curie", "functional": "r2SCAN"}}, "method": {"name": "the spins' linear response, for the crystal as relaxed in r²SCAN+U (U = 1.4 eV on Ti)", "program": "dft"}, "notes": ["The remaining notes are on the crystal's structure and ground state.", "r²SCAN+U can choose the wrong magnetic order, or give one to a crystal that really has none.", "A U can give moments to a compound with one d electron that really has none, as it does the metal SrVO₃, and VO₂, whose ions really pair."], "caution": "The crystal's structure or ground state is in some doubt; see the notes after the results.", "structure": {"cell": {"a": 5.268, "b": 5.218, "c": 5.952, "alpha": 105.46, "beta": 89.62, "gamma": 100.75}, "sites": [["Ti", "1a", 0, 0, 0], ["Ti", "1a", 0.0043, 0.0068, 0.4846], ["Ti", "1a", 0.2346, 0.4862, 0.3704], ["Ti", "1a", 0.2799, 0.499, 0.8458], ["Ti", "1a", 0.5284, 0.9892, 0.2334], ["Ti", "1a", 0.7524, 0.4692, 0.5949], ["Ti", "1a", 0.7574, 0.4552, 0.1136], ["O", "1a", 0.1092, 0.7327, 0.6772], ["O", "1a", 0.1284, 0.7385, 0.1728], ["O", "1a", 0.3738, 0.2486, 0.0588], ["O", "1a", 0.3863, 0.2311, 0.532], ["O", "1a", 0.6422, 0.7254, 0.4094], ["O", "1a", 0.6471, 0.7285, 0.9294], ["O", "1a", 0.9021, 0.2484, 0.8015]], "relaxed_in": "r²SCAN+U (U = 1.4 eV on Ti)", "starting_structure": "a calculated one from the Open Quantum Materials Database"}, "ground_state": {"method": "r²SCAN+U", "program": "dft", "energy_above_hull_meV_per_atom": 49, "magnetic_order": "ferrimagnetic"}, "notes_on_the_results": {"notes": ["The calculation in r²SCAN gave no ordering temperature. The response leaves out the U with which the crystal was relaxed. The order doesn't hold on the finer mesh, since some of its spins turn over, so there are no values.", "The remaining notes are on the crystal's structure and ground state.", "Another structure of this formula, one from the Materials Project in space group P-62m, lies 36 meV per atom below the crystal.", "The lowest calculated mixture of competing phases rests on the fitted energy of Ti, with which that metal's compounds are usually off by 0.1 eV for each of its atoms, and seldom by over 0.3. Alloys and other metal-rich compounds of Ti are left out in r²SCAN+U, and one of them might lower the mixture."]}, "run_times": {"this_calculation": ["r²SCAN single point (14 atoms, 96 k-points, spin-polarised, light settings): 43 s on 16 vCPUs (Intel Xeon).", "r²SCAN single point with exchange couplings (14 atoms, 600 k-points, spin-polarised): 4.2 h on 32 vCPUs (Intel Xeon).", "Together these used 133 vCPU-hours."]}}